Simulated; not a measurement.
{"formula": "LaNiC2", "space_group": "Amm2", "property": "the elastic constants, and the bulk, shear and Young's moduli, in a hybrid", "method": {"name": "small strains in a hybrid, starting from the crystal as relaxed in B3LYP", "program": "dft", "run_in": "B3LYP", "as_run": ["The DFT code strained the relaxed crystal in B3LYP. Its stresses are corrected for a coarse k-mesh by runs of r²SCAN. r²SCAN has next to no gap there, so a second coarse mesh checks that correction. With unscreened exchange a metal's shear constants may be further off."], "in_general": "The crystal is strained slightly along each independent direction, in the hybrid that relaxed it and its own magnetic order. Each cell's atoms are relaxed on a coarse k-mesh, and r²SCAN's change of stress on a fine one corrects for that, except in a magnetic or correlated insulator, or where a strain nearly closes r²SCAN's gap. The moduli are Hill's means at 0 K. The DFT code relaxes the crystal and each strained cell's atoms, and gives the stresses. Our own scripts combine them and fit the constants.", "caveats": ["Those differ slightly, which adds to the error of any difference between the runs, and can by itself fail a check."]}, "caution": "Some of these results are doubtful; see the notes after them.", "values": {"bulk_modulus_in_GPa": 125, "shear_modulus_in_GPa": 77, "Young's_modulus_in_GPa": 191}, "structure": {"cell": {"a": 4.029, "b": 4.576, "c": 6.253}, "sites": [["La", "2a", 0, 0, 0], ["Ni", "2b", 0.5, 0, 0.3877], ["C", "4e", 0.5, 0.1459, 0.6961]], "relaxed_in": "B3LYP", "starting_structure": "a calculated one from the Materials Project"}, "notes_on_the_results": {"notes": ["The DFT code strained the relaxed crystal in B3LYP. Its stresses are corrected for a coarse k-mesh by runs of r²SCAN. r²SCAN has next to no gap there, so a second coarse mesh checks that correction. With unscreened exchange a metal's shear constants may be further off.", "Elastic constants in GPa (atoms relaxed under strains of about 2%, x along a and y in the plane of a and b): C₁₁ = 187, C₁₂ = 69.4, C₁₃ = 61.7, C₂₂ = 271, C₂₃ = 98.4, C₃₃ = 234, C₄₄ = 104, C₅₅ = 73.2, C₆₆ = 59.8.", "A polycrystal, by Hill's mean: bulk modulus 125 GPa, shear modulus 76.7 GPa, Young's modulus 191 GPa, Poisson's ratio 0.25.", "With 729 k-points on the coarse mesh in place of 384, the bulk and shear moduli are 125 and 77.4 GPa, and single strains' stiffnesses move by up to 4%.", "Held at B3LYP's lattice and not its own, and with its atoms relaxed, r²SCAN gives a bulk modulus of 119 GPa and a shear modulus of 74.1 GPa."], "on_the_method": {"caveats": ["With 729 k-points on the coarse mesh in place of 384, the bulk and shear moduli are 125 and 77.4 GPa, and single strains' stiffnesses move by up to 4%."]}}, "run_times": {"this_calculation": ["r²SCAN relaxation in a fixed cell for the elastic constants, 7 runs (4 atoms, 6,498 k-points): from 1.8 min (5 steps) to 4.0 min (6 steps) on 16 vCPUs, summing to 17 min.", "B3LYP relaxation in a fixed cell for the elastic constants, 6 runs (4 atoms, 384 k-points): from 3.2 min (5 steps) to 10 min (6 steps) on 16 vCPUs, summing to 31 min.", "r²SCAN single point for the elastic constants, 12 runs (4 atoms): from 5 s (384 k-points) to 10 s (9×9×9 k-mesh) on 4 vCPUs (AMD EPYC), summing to 89 s.", "r²SCAN single point for the elastic constants, 6 runs (4 atoms, 6,498 k-points): 17 to 67 s each on 16 vCPUs, summing to 3.5 min.", "B3LYP single point for the elastic constants, 6 runs (4 atoms, 9×9×9 k-mesh): 87 s to 2.1 min each on 16 vCPUs (AMD EPYC), summing to 11 min.", "Together these used 17 vCPU-hours."]}}